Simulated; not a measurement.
{"formula": "Ba3ScTe2O9", "space_group": "P-3m1", "property": "electric field gradients and quadrupole couplings", "method": {"name": "r²SCAN", "program": "dft", "known_error": "In our tests on 74 crystals, 83 quadrupole couplings of various elements lay typically 10% from the measured ones, and within 25% four times in five, though small ones can be far off."}, "notes": ["The gradients are for atoms at rest. Vzz is the tensor's principal value of largest size. A coupling is the size of eQVzz/h, for the isotope's tabulated quadrupole moment Q (Stone, IAEA, INDC(NDS)-0833, 2021). A site's number counts its element's sites in the structure's order.", "Spin–orbit coupling is left out, which can move the gradients at and beside Te. In our tests it moved some heavy elements' by next to nothing, and Bi's in Bi₂Se₃ by over half."], "caution": "Some of these results are doubtful; see the notes after them.", "structure": {"cell": {"a": 5.949, "c": 7.311}, "sites": [["Ba", "1a", 0, 0, 0], ["Ba", "2d", "1/3", "2/3", 0.3289], ["Sc", "1b", 0, 0, 0.5], ["Te", "2d", "1/3", "2/3", 0.8217], ["O", "3e", 0.5, 0, 0], ["O", "6i", 0.1696, 0.8304, 0.6631]], "relaxed_in": "r²SCAN", "starting_structure": "a calculated one from the Alexandria database"}, "values": {"sites": {"Ba1": {"Vzz_1e21_V_per_m2": 2.31, "asymmetry": 0.0, "isotope": "137Ba", "quadrupole_coupling_size_MHz": 13.2, "highest_NQR_line_MHz": 6.58}, "Ba2": {"Vzz_1e21_V_per_m2": -0.86, "asymmetry": 0.0, "isotope": "137Ba", "quadrupole_coupling_size_MHz": 4.92, "highest_NQR_line_MHz": 2.46}, "Sc": {"Vzz_1e21_V_per_m2": 1.01, "asymmetry": 0.0, "Vzz_axis": "along c", "isotope": "45Sc", "quadrupole_coupling_size_MHz": 5.37, "highest_NQR_line_MHz": 1.15}, "Te": {"Vzz_1e21_V_per_m2": -2.46, "asymmetry": 0.0}, "O1": {"Vzz_1e21_V_per_m2": 11.5, "asymmetry": 0.04, "isotope": "17O", "quadrupole_coupling_size_MHz": 7.15, "highest_NQR_line_MHz": 2.14}, "O2": {"Vzz_1e21_V_per_m2": 7.32, "asymmetry": 0.01, "isotope": "17O", "quadrupole_coupling_size_MHz": 4.53, "highest_NQR_line_MHz": 1.36}}}, "ground_state": {"method": "r²SCAN", "program": "dft", "energy_above_hull_meV_per_atom": 116, "magnetic_order": "none"}, "notes_on_the_results": {"notes": ["At Ba1, Ba2, Te, O1 and O2, a coarser mesh of k-points may change the gradient by up to a quarter, or by 0.04 × 10²¹ V/m² where it is small.", "The remaining notes are on the crystal's structure and ground state.", "The ground state's Fermi level lies about 1.2 eV below a gap of about 0.8 eV, with 1 hole between them for every 15 atoms.", "By the formula's charges, its Te has a partly filled s shell, so in the real crystal those ions may split into two valences and open a gap. In our tests BaBiO₃, SrBiO₃ and BiO₂ were metals with one Bi site, but had gaps in lower forms with two."]}, "run_times": {"this_property": ["r²SCAN single point with electric field gradients, 2 runs (15 atoms): 11 s (525 k-points) and 17 s (972 k-points) on 16 vCPUs (Intel Xeon)."]}}